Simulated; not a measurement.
{"formula": "Cu2BeSiS4", "space_group": "I-42m", "property": "Pockels effect", "method": {"name": "r²SCAN perturbation theory for χ⁽²⁾, the Raman tensors, the Born charges and the vibrations at Γ, in a clamped cell at 0 K and at low optical frequency", "program": "The DFT code for χ⁽²⁾, the Raman tensors and the refractive indices for the vibrations, the Born charges and the clamped permittivity for the crystal's structure, with our own scripts for combining those by Veithen, Gonze and Ghosez's formula", "known_error": "In our tests on ten bulk crystals with gaps over 1.5 eV in r²SCAN, a main entry was typically 16% from the measured one and 0.6 to 1.3 times it, but three or four times off against films of AlN and GaN, and other entries were rougher."}, "notes": ["r is in Voigt's notation, with x, y and z along a, b and c. Symmetry gives the entries that aren't listed, and all change sign in the inverted crystal.", "Each largest value is over all polarisations of the light and directions of the field. The field's sense, which isn't given, is the one that makes r positive, and its parts' signs follow that.", "A field E changes the refractive index n by −n³rE/2.", "Copper's filled 3d levels lie too high in r²SCAN, which often makes the gap far too narrow, so the electrons' response may be several times too large.", "A direction in square brackets is a lattice vector's.", "The remaining notes are on the crystal's structure and ground state.", "r²SCAN puts Cu's and Ag's filled d levels too high, so such a compound's gap is typically 0.6 to 1.1 eV too narrow, and can close."], "caution": "The crystal's structure or ground state is in some doubt; see the notes after the results.", "values": {"largest_r_pm_per_V": 0.52, "largest_n3r_pm_per_V": 8.24, "largest_n3r_over_the_permittivity_along_the_field_pm_per_V": 0.99, "of_the_largest_r": {"light_polarised": "along [110]", "field": "along c", "electrons_part_pm_per_V": 0.55, "ions_part_pm_per_V": -0.04, "clamped_permittivity_along_the_field": 8.32, "vibrations_that_give_most": [{"frequency_cm-1": 235, "part_pm_per_V": -0.2, "kinetic_energy": "60% on S, 18% on Be and 17% on Si"}, {"frequency_cm-1": 570, "part_pm_per_V": 0.12, "kinetic_energy": "54% on Be, 27% on Si and 19% on S"}, {"frequency_cm-1": 445, "part_pm_per_V": 0.08, "kinetic_energy": "45% on S, 30% on Si and 24% on Be"}]}, "r_pm_per_V": {"r63": 0.52, "r41": 0.15}, "electrons_parts_pm_per_V": {"r63": 0.55, "r41": 0.49}, "ions_parts_pm_per_V": {"r63": -0.04, "r41": -0.34}, "refractive_indices_for_light_polarised": {"across c": 2.519, "along c": 2.671}}, "structure": {"cell": {"a": 5.005, "c": 10.596}, "sites": [["Cu", "4d", 0, 0.5, 0.25], ["Be", "2a", 0, 0, 0], ["Si", "2b", 0, 0, 0.5], ["S", "8i", 0.2493, 0.2493, 0.1158]], "relaxed_in": "r²SCAN", "starting_structure": "a calculated one, made by putting other elements into a structure from the Materials Project or the Crystallography Open Database and relaxing it with the learned potential PET-OMat"}, "ground_state": {"method": "r²SCAN", "program": "dft", "energy_above_hull_meV_per_atom": 35, "magnetic_order": "none"}, "notes_on_the_results": {"notes": ["The electrons' response keeps r²SCAN's own gap, which is about 1.9 eV on its k-mesh, though a mesh can miss the band edges. The cell is clamped, as above its acoustic resonances, so the part that a piezoelectric strain adds is left out.", "The product n³r is largest for about the same light and field as r.", "The ratio of n³r to the clamped permittivity along the field is largest for about the same light and field as r.", "The structure was relaxed with older ones. The vibrations and the Born charges have the older ones too.", "The remaining notes are on the crystal's structure and ground state.", "The crystal lies 35 meV per atom above another structure of this formula, one from our own calculations in space group I-4."]}, "run_times": {"this_property": ["r²SCAN DFPT Γ-point phonons, permittivity and Born charges with their ground state (8 atoms, 128 k-points, further k-points of its own for the field's response): 20 s on 16 vCPUs (AMD EPYC).", "r²SCAN DFPT Raman tensors and χ⁽²⁾ with their ground state (8 atoms, 5×5×5 k-mesh, further k-points of its own for the field's response): 1.9 min on 16 vCPUs (Intel Xeon).", "Together these used 35 vCPU-minutes."]}}